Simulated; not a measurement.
{"formula": "Bi6PuO12", "space_group": "R-3", "property": "refractive index and optical absorption", "method": {"name": "r²SCAN by independent particles, moved to HSE06's gap, without excitons, local fields, phonons or spin–orbit coupling", "program": "dft", "known_error": "In our tests on 54 crystals with direct gaps over 1.2 eV, it missed the refractive index measured below the gap by 3% on average, while Abbe numbers were about a quarter too high, and absorption near the edge was often only half the measured."}, "notes": ["The onsets share the error of HSE06's gap. In our three tests on gaps that end in an empty f level, HSE06 without spin–orbit coupling lay 0 to 1.1 eV above the measured optical gap.", "Coordinates of k are in the reciprocal axes of the conventional cell.", "The remaining notes are on the crystal's structure and ground state.", "Where empty 5f levels set the gap, that in r²SCAN can be far narrower than a hybrid functional's, and we haven't tested it against measurement.", "With spin–orbit coupling a gap in r²SCAN is usually too narrow, so it needn't be nearer the real one than the gap without."], "caution": "Some of these results are doubtful; see the notes after them.", "values": {"refractive_index_at_long_wavelengths": 2.24, "electronic_permittivity": 5.02, "refractive_index_at_589_nm": 2.31, "refractive_index_at_589_nm_by_polarisation": {"across c": 2.29, "along c": 2.35}, "birefringence_at_long_wavelengths": 0.049, "birefringence_at_589_nm": 0.056, "abbe_number": 26, "onset_of_direct_absorption_at_1_per_μm_eV": 3.81, "onset_of_direct_absorption_at_10_per_μm_eV": 4.7, "direct_absorption_at_589_nm_per_μm": 0, "efficiency_of_an_ideal_solar_cell_0.5_μm_thick_by_direct_absorption_percent": 0.4}, "structure": {"cell": {"a": 10.548, "c": 9.537}, "sites": [["Bi", "18f", 0.0451, 0.2355, 0.6565], ["Pu", "3a", 0, 0, 0], ["O", "18f", 0.0396, 0.1769, 0.8789], ["O", "18f", 0.038, 0.197, 0.3856]], "relaxed_in": "r²SCAN", "starting_structure": "a calculated one from the Alexandria database"}, "ground_state": {"method": "r²SCAN", "program": "dft", "energy_above_hull_meV_per_atom": 29, "magnetic_order": "none"}, "notes_on_the_results": {"notes": ["Every transition is moved up by 1.98 eV, which makes the least direct gap 3.21 eV, as in HSE06. That is also its band gap.", "The transition across r²SCAN's least direct gap, at the zone-boundary point k = (0.5, 0, 0.5), is forbidden or nearly so: its Kane energy 2|p|²/m is under 0.01 eV. The first transition at that point whose mean Kane energy is 1 eV or more lies 2.83 eV higher.", "Direct absorption that is under 1 per μm, but can still matter in a thick piece, begins at the least direct gap of 3.21 eV.", "Some polarisation reaches 1 per μm at 3.80 eV, but from 3.87 to 4.39 eV none does, and only at 4.50 eV do they all. By axis, it is first reached at 3.80 eV across c and 4.50 eV along c. In between, the strongest absorption falls back to 0.00 per μm, at 4.07 eV.", "Up to 10 eV, the mean ε₂, smoothed by 0.1 eV, has peaks of 5.1 at 5.4 eV, 7.1 at 6.4 eV, 7.6 at 7.2 eV and 7.1 at 8.6 eV.", "The shift exceeds the gap that it corrects, so the strength of the absorption near the edge is uncertain. Local fields would lower the index and the absorption most for light polarised perpendicular to its chains. If p, d or f levels of Bi and Pu form a band edge, spin–orbit coupling mixes them, which can brighten a weak or forbidden transition, though not one that parity forbids, and can shrink the spread between polarisations. r²SCAN misplaces the f levels of Pu, so the transitions from or to them are unreliable.", "Spin–orbit coupling, which is left out, narrows the least direct gap by 0.53 eV, and may move the onsets by as much. The Abbe number would be lower, with the edge so near to blue light. A solar cell's efficiency could be far from this one.", "A weaker band lies below the main absorption, and the onset at 1 per μm may be either's.", "The remaining notes are on the crystal's structure and ground state.", "The crystal lies 29 meV per atom above another structure of this formula, one from Alexandria in space group P-1, which starts out like this one and relaxes to a lower minimum."]}, "run_times": {"this_property": ["HSE06 single point with band energies (19 atoms, 54 k-points, bands at 2 k-points): 1.9 min on 16 vCPUs (AMD EPYC).", "r²SCAN single point with independent-particle optics, 2 runs (19 atoms, 4×4×4 k-mesh): 32 s (1 k-point for the optics, 38 empty bands) and 12 min (75 empty bands, k·p interpolation between the k-points) on 4 vCPUs (Intel Xeon).", "Together these used 81 vCPU-minutes."]}}